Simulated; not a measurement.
{"formula": "KLi3Pa2Se6", "space_group": "C2/m", "property": "band gap", "method": {"name": "HSE06, without phonons or spin–orbit coupling", "program": "dft", "known_error": "We have no test on such magnets, and in our tests on four magnetic dioxides of actinides HSE06 missed the measured gap by 0.3 eV on average."}, "notes": ["Whether the gap is direct is judged in the zone of the magnetic cell, which is twice as large as the crystal's primitive cell and folds its bands.", "Spin–orbit coupling, which is left out, splits a partly filled f shell, and may change this gap markedly.", "The remaining notes are on the crystal's structure and ground state.", "Few compounds of Pa have been made, so a missing competing phase is likelier than usual.", "A partly filled 5f shell has several states in r²SCAN, and a calculation can end in one that is up to 0.1 eV per atom above the lowest, with another gap and another ranking of the magnetic orders.", "r²SCAN puts the filled 5f levels of protactinium too high and the empty ones too low, so the real gap may be much wider than r²SCAN's.", "r²SCAN+rVV10 can choose the wrong magnetic order, or give one to a crystal that really has none."], "caution": "The crystal's structure or ground state is in some doubt; see the notes after the results.", "values": {"band_gap_eV": 2.06, "gap_type": "indirect, but nearly direct", "least_direct_gap_eV": 2.09, "band_gap_with_spin_orbit_eV": null}, "structure": {"cell": {"a": 17.072, "b": 4.21, "c": 8.738, "beta": 99.54}, "sites": [["K", "2a", 0, 0, 0], ["Li", "2c", 0, 0, 0.5], ["Li", "4i", 0.344, 0, 0.2229], ["Pa", "4i", 0.3384, 0, 0.6716], ["Se", "4i", 0.1651, 0, 0.5672], ["Se", "4i", 0.1874, 0, 0.1243], ["Se", "4i", 0.5, 0, 0.7213]], "relaxed_in": "r²SCAN+rVV10", "starting_structure": "a calculated one from the Alexandria database"}, "ground_state": {"method": "r²SCAN+rVV10", "program": "dft", "energy_above_hull_meV_per_atom": 71, "band_gap_eV": 0.66, "band_gap_with_spin_orbit_eV": 0.5, "magnetic_order": "antiferromagnetic"}, "notes_on_the_results": {"notes": ["HSE06 with spin–orbit coupling isn't set up here for magnets. The change that the coupling makes in r²SCAN+rVV10 would leave a gap of 1.90 eV, but what it does to this partly filled shell there needn't hold in HSE06.", "The remaining notes are on the crystal's structure and ground state.", "The crystal's relaxation moved far from the starting structure.", "The ground state's moments on protactinium are the spins alone, without the orbital moments that spin–orbit coupling brings. The real moments on protactinium, and their order, may be quite different, or they may vanish.", "The ground state's band edges weren't searched for again with spin–orbit coupling, so its gap with that may be too wide."]}, "run_times": {"this_property": ["HSE06 single point with band energies, 2 runs (24 atoms, 18 k-points, bands at 6 k-points, spin-polarised): 21 to 23 min each on 32 vCPUs (Intel Xeon).", "PBEsol+U single point, 2 runs (24 atoms, 6 k-points, spin-polarised): 39 s to 6.8 min each on 4 vCPUs (Intel Xeon).", "PBEsol+U search for the lowest filling of the orbitals (24 atoms, 6 k-points, spin-polarised, light settings): 5.7 min on 4 vCPUs (Intel Xeon).", "Together these used 24 vCPU-hours."]}}